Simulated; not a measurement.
{"formula": "Mg4ZrN4", "space_group": "P-1", "property": "point defect", "of": {"defect": "Co on Zr's site"}, "method": {"name": "r²SCAN supercell at one k-point, searched from several starting structures in PBEsol, relaxed in VASP, given its energies by single points in our DFT code, corrected for its size, and set against HSE06's band edges", "program": "VASP 6.6.1 for the supercells' structures, with our DFT code for their energies, our DFT code for the band edges and the permittivity, and pydefect 0.10.1 for the correction", "known_error": "Twenty-nine levels of Ti to Cu, nearly all in tetrahedral semiconductors, were 0.2 eV from measured ones on average, but both in gaps of over 3.5 eV were 0.8 too high; formation energies were 0.5 eV off for Schottky and Frenkel pairs, nearly all in halides, and a like calculation of neutral oxygen vacancies was 0.8 eV off. All those tests but the oxygen vacancies' had VASP's energies for the supercells, and not our DFT code's. The cells weren't relaxed again in our DFT code, which would usually change the energies only slightly. A capture's relaxation and emission peak are more sensitive to that."}, "notes": ["Charges from +3 to −3 were calculated, in a supercell of 72 atoms whose images lie 10.4 Å apart. There, at one mean-value k-point, away from Γ, VASP relaxed 36 defect structures with PBEsol, and then, with r²SCAN, the best at each charge that the defect held. A relaxation stops, often at its first step in the second functional, once it is predicted to gain under 4 meV more in the first or 8 meV in the second, and that gain is counted. One that runs out of steps may have up to 50 meV left. The size correction (after Kumagai and Oba) uses a static permittivity of 12.3 to 16.7 by axis.", "Aligned by the mean electrostatic potential, HSE06's valence-band top lies 0.59 eV below r²SCAN's, and its conduction-band bottom 0.04 eV below r²SCAN's, whose gap is 1.85 eV with the supercell's settings. Unless it is said below, a deep level stays put while those edges move, so its depth changes by that edge's shift.", "The remaining notes are on the crystal's structure and ground state.", "The gap in r²SCAN is typically 20 to 30% too narrow, by our tests."], "caution": "Some of these results are doubtful; see the notes after them.", "structure": {"cell": {"a": 5.596, "b": 5.639, "c": 8.385, "alpha": 70.53, "beta": 81.18, "gamma": 67.37}, "sites": [["Mg", "2i", 0.2175, 0.3341, 0.2824], ["Mg", "2i", 0.2402, 0.5535, 0.9287], ["Mg", "2i", 0.2445, 0.9963, 0.0808], ["Mg", "2i", 0.2572, 0.7359, 0.5003], ["Zr", "2i", 0.2306, 0.1092, 0.7172], ["N", "2i", 0.0056, 0.0846, 0.3043], ["N", "2i", 0.0219, 0.3168, 0.8826], ["N", "2i", 0.3465, 0.3388, 0.4947], ["N", "2i", 0.4952, 0.8009, 0.8993]], "relaxed_in": "r²SCAN", "starting_structure": "a calculated one from the Materials Project"}, "values": {"host_band_gap_eV": 2.41, "stable_charges": [3, 2, 1, 0, -1], "transition_levels": [{"charges": "+3/+2", "above_valence_band_eV": 0.03, "below_conduction_band_eV": 2.38}, {"charges": "+2/+1", "above_valence_band_eV": 0.48, "below_conduction_band_eV": 1.92}, {"charges": "+1/0", "above_valence_band_eV": 1.14, "below_conduction_band_eV": 1.27}, {"charges": "0/-1", "above_valence_band_eV": 1.69, "below_conduction_band_eV": 0.72}], "formation_energy_with_fermi_level_at_valence_band_top_eV": {"+3": 0.35, "+2": 0.38, "+1": 0.86, "0": 2.0, "-1": 3.69, "-2": 6.37}, "formation_energy_with_fermi_level_in_mid_gap_eV": 2.0, "growth_for_these_energies": {"favours_the_defect": "most", "chemical_potentials_from_elements_at_0_K_eV": {"Co": 0.0, "Zr": -3.53}, "in_equilibrium_with": ["the phases into which the crystal would decompose, in its place", "elemental Co", "N₂ gas at 1000 K and 1 bar", "solid Mg₃N₂ from the Materials Project", "solid MgZrN₂ from the Materials Project"]}, "unpaired_electrons": {"+3": 2, "+2": 1, "+1": 0, "0": 5, "-1": 4}, "capture_of_a_carrier": {"charge_before": -1, "captures": "hole", "zero_phonon_line_eV": 1.69, "relaxation_energy_eV": 0.56, "mean_phonon_energy_meV": 56, "huang_rhys_factor": 10.1, "classical_barrier_to_nonradiative_capture_eV": 0.56, "emission_peak_if_radiative_eV": 1.12, "emission_width_at_300_K_eV": 0.47}}, "ground_state": {"method": "r²SCAN", "program": "our DFT code", "energy_above_hull_meV_per_atom": 115, "magnetic_order": "none"}, "notes_on_the_results": {"notes": ["The formation energies and levels are from single points in our DFT code with r²SCAN, at the same k-point, on the structures that VASP relaxed: the perfect cell's and the defect's at charges of +3, +2, +1, 0, −1, −2 and −3. The elements' energies are our DFT code's too, as the chemical potentials are. The structures, the spins, the orbitals that decide which states count and the relaxation that follows a capture are VASP's. So are r²SCAN's own gap and band edges above, and the energy by which the perfect crystal traps a carrier, which therefore compares only roughly with the energies here.", "At a charge of −1, with four unpaired electrons and 76% of the atoms' spin on one Co, it has 4 N at 1.88 to 2.15 Å, where Zr had 4 N at 2.05 to 2.12 Å. At a charge of 0, with five unpaired electrons and 67% of the atoms' spin on one Co, it has 4 N at 1.88 to 2.02 Å, where Zr had 4 N at 2.05 to 2.12 Å. At a charge of +1, it has 4 N at 1.76 to 1.87 Å, where Zr had 4 N at 2.05 to 2.12 Å. At a charge of +2, with one unpaired electron and 61% of the atoms' spin on one Co, it has 4 N at 1.74 to 1.83 Å, where Zr had 4 N at 2.05 to 2.12 Å. At a charge of +3, with two unpaired electrons and 51% of the atoms' spin on one Co, it has 4 N at 1.72 to 1.81 Å, where Zr had 4 N at 2.05 to 2.12 Å.", "These energies put the crystal 115 meV per atom above its competing phases of other formulas, so it is taken as level with them, which narrows the chemical potentials' range or fixes them.", "At a charge of −1 the defect can capture a hole from the valence-band top, which frees 1.69 eV. The atoms then move, by 1.5 amu^½ Å in mass-weighted distance, and give 0.56 eV to phonons, so the emission peaks at 1.12 eV. Of that relaxation, 0.22 eV is the correction for the cell's size, mostly for the ions' polarisation beyond it. The motion and its forces are only those within the cell. By the forces that set off that motion, the phonons' mean energy is 56 meV, and so the Huang–Rhys factor is 10. That makes the band 0.42 eV wide at half its height in the cold, and 0.47 eV at 300 K. The two states' parabolas cross 0.56 eV up, which is the classical barrier to capture without light. Any error in HSE06's gap passes into these energies. Stiff modes rule the phonons' mean energy, so the Huang–Rhys factor is a lower bound. This isn't the light of a transition within Co's own d or f shells, which wasn't calculated. The hole is taken from its band's edge, though by this method it first traps itself in this crystal, by 0.36 eV, which would lower the zero-phonon line by as much. In our tests in GaN, this method's emission peaks were 0.15 to 0.9 eV too low.", "Where Co has a partly filled d or f shell, its levels are less sure, since r²SCAN misplaces such a shell. That near the valence-band top, and at so high a charge, (+3/+2) may not lie in the gap at all, given the error of the correction for the cell's size.", "With the Fermi level at the valence-band top, the formation energy is 9.88 eV at a charge of −3. By these runs that charge is never stable, and in a larger cell the defect may not keep it.", "N₂ is taken as no richer than at 1000 K and 1 bar, and all else is at 0 K. No growth is in equilibrium with so unstable a crystal. Its own atoms' chemical potentials are on average 0.12 eV higher than those that are used, and one element's may be many times that, which would shift the formation energies, but not the levels.", "The level (+3/+2) lies inside r²SCAN's own valence band, and would leave the gap if it moved with that edge to HSE06's. The level (+2/+1) lies inside r²SCAN's own valence band, and would leave the gap if it moved with that edge to HSE06's. By this method, the last hole at a charge of +3 and +2 is bound hardly more deeply, if at all, than one that traps itself in the perfect crystal, which gains 0.36 eV with its self-interaction avoided. So it may belong or pass to the host, and those charges may not be stable. Only the nearest neighbours are listed, so longer bonds may be left out. HSE06 often makes so wide a gap too narrow, by a few tenths of an eV or, in the widest, by over 2 eV, so levels may lie further from one edge or both than is given, and one just inside the true gap may be missed. The edges' error also passes into the formation energies of charged states, and of those with a shallow or localised carrier."]}, "run_times": {"this_property": ["Our DFT code, r²SCAN single point, 9 runs: from 8 s (18 atoms, 48 k-points) to 2.4 min (72 atoms, 1 k-point, spin-polarised, charged cell) on 4 vCPUs, summing to 11 min.", "Our DFT code, HSE06 single point with band energies (18 atoms, 48 k-points, bands at 2 k-points): 1.9 min on 16 vCPUs (AMD EPYC).", "Our DFT code, r²SCAN single point with band energies (18 atoms, 90 k-points, bands at 4 k-points): 8 s on 16 vCPUs (AMD EPYC).", "Our DFT code, r²SCAN DFPT Γ-point phonons, permittivity and Born charges with their ground state (18 atoms, 75 k-points, further k-points of its own for the field's response): 71 s on 16 vCPUs (AMD EPYC).", "pydefect, finite-size charge corrections, 41 runs: 2 to 3 s each on 4 vCPUs, summing to 87 s.", "Its runs, timed or not, include those on the perfect crystal, and any on an element, but not those behind its hull of competing phases."]}}